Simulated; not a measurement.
{"formula": "Y2Ni5Cu5", "space_group": "Pmmm", "property": "orbital make-up of the electronic states", "method": {"name": "r²SCAN, with Löwdin's projections of the states", "program": "our DFT code", "known_error": "In our tests on 61 crystals, our DFT code and VASP agreed within 0.05 eV on a centre and 1 point on a share nine times in ten, but another choice of orbitals often changes a share by 10 to 60% of itself, and typically moves a centre by 0.1 eV, or by 0.3 for an early metal's d and 0.7 for a metal's p."}, "notes": ["Our DFT code projects the states on free atoms' orbitals, made orthogonal by Löwdin's method, and our own script averages over energy, so counts and shares are approximate.", "A shell's centre is the mean energy of the middle 80% of its filled states, over all its element's atoms, and its marks are the means around their 10% and 90% points. Its count includes its share of the bonds, so a formally empty shell has one too.", "Energies are from the Fermi level, and states are counted down to −12 eV, or −17 for Y 4d. A shell may have gaps between its marks, so its centre is a mean and needn't be a level. Weight in a distant band can pull a mark far out, and the centre too.", "Densities of states are of both spins, and are converged to about 5%, except beside narrow peaks and in dips. Those at the Fermi level are averaged over about 0.1 eV, so beside a steep edge they take in its tail.", "The rest of the states lies in shells that aren't named, such as most elements' outer s, or in no orbital, as between the atoms. Most metals' empty p shells aren't projected on, so their neighbours' counts and shares take in part of that weight.", "The d shell of Y is wide enough to take in part of the neighbours' states, so its weight in the filled states and at the Fermi level can be too high."], "structure": {"cell": {"a": 3.989, "b": 4.901, "c": 8.446}, "sites": [["Y", "1a", 0, 0, 0], ["Y", "1g", 0, 0.5, 0.5], ["Ni", "1d", 0.5, 0, 0.5], ["Ni", "2q", 0, 0, 0.3386], ["Ni", "2r", 0, 0.5, 0.1654], ["Cu", "1f", 0.5, 0.5, 0], ["Cu", "4v", 0.5, 0.2494, 0.2514]], "relaxed_in": "r²SCAN", "starting_structure": "a calculated one from the Open Quantum Materials Database"}, "values": {"filled_shells": {"Y 4d": {"electrons_per_atom": 2.2, "centre_eV": -2.8, "lower_mark_eV": -5.3, "upper_mark_eV": -0.6}, "Ni 3d": {"electrons_per_atom": 8.9, "centre_eV": -1.56, "lower_mark_eV": -3.4, "upper_mark_eV": -0.5}, "Cu 3d": {"electrons_per_atom": 9.7, "centre_eV": -3.21, "lower_mark_eV": -4.3, "upper_mark_eV": -1.6}}, "states_at_the_fermi_level_per_eV_per_atom": 0.36, "mean_states_per_eV_per_atom_in_ranges_from_the_fermi_level": {"−1.5 to 0 eV": 1.74, "−0.3 to 0 eV": 0.63, "0 to 0.3 eV": 0.32, "0 to 1.5 eV": 0.53}, "shares_at_the_fermi_level_percent": {"Ni 3d": 45, "Y 4d": 17, "Cu 3d": 10, "the rest": 28}, "states_at_the_fermi_level_per_eV_per_atom_of_its_element": {"Y 4d": 0.37, "Ni 3d": 0.38, "Cu 3d": 0.087}}, "ground_state": {"method": "r²SCAN", "program": "our DFT code", "energy_above_hull_meV_per_atom": 0, "magnetic_order": "none"}, "notes_on_the_results": {"notes": ["Within 1.5 eV of the Fermi level the density of states, per eV and atom and averaged over about 0.1 eV, is highest (2.61) at −1.05 eV. Within 1.5 eV of the Fermi level it is lowest (0.32) at +0.15 eV."]}, "run_times": {"this_property": ["Our DFT code, r²SCAN single point with density of states (12 atoms, 315 k-points, 1,904-point k-mesh for the density of states): 41 s on 16 vCPUs (AMD EPYC)."]}}